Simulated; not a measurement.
{"formula": "Sr4Ti3O10", "space_group": "I4/mmm", "property": "effective masses", "method": {"name": "r²SCAN without spin–orbit coupling or phonons, as the bare bands' conductivity masses, averaged over each edge's carriers at 300 K", "program": "The DFT code and BoltzTraP2 26.3.1", "known_error": "In our tests against HSE06 with spin–orbit coupling, r²SCAN's mean masses were 8% off for the electrons of 12 semiconductors and 13% off for the holes of nine, which were mostly too light."}, "notes": ["A carrier's mass is the harmonic mean over directions.", "The distance to the next band is the least at one k-point, among the states within 0.1 eV of the edge.", "Values are capped at 50 mₑ. A heavier mass is only rough, and the interpolation's noise can make it far too light.", "Coordinates of k are in the reciprocal axes of the conventional cell.", "The remaining notes are on the crystal's structure and ground state.", "The gap in r²SCAN is typically 20 to 30% too narrow, by our tests."], "values": {"electron_mass_mₑ": 0.68, "electron_masses_by_direction_mₑ": {"in the ab plane": 0.45, "along c": "over 50"}, "electron_density_of_states_mass_mₑ": 1.6, "effective_density_of_conduction_states_at_300_K_per_cm3": 5e+19, "conduction_bottom_at": "Γ", "distance_to_the_next_conduction_band_eV": 0.01, "hole_mass_mₑ": 2.5, "hole_masses_by_direction_mₑ": {"in the ab plane": 1.9, "along c": 7.1}, "hole_density_of_states_mass_mₑ": 4.1, "effective_density_of_valence_states_at_300_K_per_cm3": 2.1e+20, "valence_top_at": "zone-boundary point k = (0.5, 0.5, 0)", "distance_to_the_next_valence_band_eV": 0.0}, "structure": {"cell": {"a": 3.905, "c": 28.146}, "sites": [["Sr", "4e", 0, 0, 0.2976], ["Sr", "4e", 0, 0, 0.4315], ["Ti", "2a", 0, 0, 0], ["Ti", "4e", 0, 0, 0.1401], ["O", "4c", 0, 0.5, 0], ["O", "4e", 0, 0, 0.0694], ["O", "4e", 0, 0, 0.2093], ["O", "8g", 0, 0.5, 0.1389]], "relaxed_in": "r²SCAN", "starting_structure": "a calculated one from the Materials Project"}, "ground_state": {"method": "r²SCAN", "program": "dft", "energy_above_hull_meV_per_atom": 0, "magnetic_order": "none"}, "notes_on_the_results": {"notes": ["Electrons, whose edge lies at Γ: 0.45 mₑ in the ab plane and 710 along c, with a harmonic mean of 0.68. Their density-of-states mass, with all bands and valleys, is 1.59 mₑ. At the edge's own wavevector, the next band lies 0.02 eV higher. Among the states within 0.1 eV of the edge, that vertical distance falls to about 0.01 eV."]}, "run_times": {"this_property": ["r²SCAN single point with band energies, 2 runs (17 atoms, 49 k-points): 10 s (bands at 2 k-points) and 17 s (bands at 35 k-points) on 4 vCPUs (Intel Xeon).", "r²SCAN single point with band energies, 5 runs (17 atoms, 49 k-points): from 8 s (bands at 75 k-points) to 21 s (bands at 320 k-points) on 16 vCPUs, summing to 73 s.", "BoltzTraP2, band interpolation and Boltzmann transport (17 atoms, 11 bands, 392 irreducible k-points): 22 s on 4 vCPUs (AMD EPYC).", "Together these used 23 vCPU-minutes."]}}